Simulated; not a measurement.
{"formula": "Ra2YbRuO6", "space_group": "Fm-3m", "property": "relaxed structure and formation energy", "method": {"name": "r²SCAN", "program": "dft", "known_error": "On oxides and halides in our tests, it missed measured formation enthalpies by 0.07 eV per atom and volumes by 1% on average."}, "notes": ["A learned potential took the relaxation's first steps, and DFT finished it. No distortion of lower symmetry was looked for, except any that an order of spins or orbitals brings, so the crystal may be unstable against one.", "The hull is built from a list of measured and predicted phases of these elements, in the same method. Most of those were relaxed by a learned potential and then loosely by DFT, which in a few left the potential's cell as it was.", "In our tests the cohesive energies of 22 transition metals missed by 0.4 eV per atom on average, and a compound carries its elements' errors in proportion.", "The formation energy is relative to bcc Ra, fcc Yb, hcp Ru and O₂ molecules.", "Our list of phases has no other structure of this formula, so none was compared.", "Nearly all the compounds of Ra from which the hull is built are copies of like elements' compounds, so a missing competing phase is likelier than usual.", "r²SCAN binds trivalent Yb too weakly, by about 0.6 eV for each Yb atom beyond its usual error, and divalent YbCl₂ by 0.4, in our tests against measurement. It also puts Yb's filled 4f levels too high, which narrows the gap of a compound of divalent Yb or closes it.", "Radium has no stable isotope, so this crystal is radioactive.", "Its gap is called direct or indirect in the zone of the magnetic cell, which is twice as large as the crystal's primitive cell and folds its bands.", "Beside the open 4f shell of trivalent Ce, Eu or Yb, the gap in r²SCAN usually opens at the 4f levels, and was 4 to 8 times too narrow in our tests on five oxides.", "The calculation leaves out spin–orbit coupling, which is strong on Ru, and can change or remove the moments, and with them the order and any gap.", "r²SCAN can choose the wrong magnetic order, or give one to a crystal that really has none."], "caution": "Some of these results are doubtful; see the notes after them.", "values": {"formation_energy_eV_per_atom": -2.579, "energy_above_hull_meV_per_atom": 0, "cohesive_energy_eV_per_atom": 5.41, "band_gap_eV": 0.42, "gap_is_direct": false, "least_direct_gap_eV": 0.46, "density_g_per_cm3": 9.26, "volume_Å3_per_atom": 14.74, "magnetic_order": "antiferromagnetic", "kind_of_order_is_decided_in_this_method": false, "net_moment_μB_per_formula_unit": 0.0, "dimensions_of_bonding": 3, "is_polar": false, "nearest_neighbours_Å": {"Ru–O": 1.97, "Yb–O": 2.22, "Ra–O": 2.97}, "neighbours": {"Ra": "12 O at 2.97 Å [RaO₁₂ cuboctahedron]", "Yb": "6 O at 2.22 Å [YbO₆ octahedron]", "Ru": "6 O at 1.97 Å [RuO₆ octahedron]", "O": "1 Ru at 1.97 Å, 1 Yb at 2.22 Å and 4 Ra at 2.97 Å"}, "shortest_distances_of_other_pairs_Å": {"Ra–Yb": 3.63, "Ra–Ru": 3.63}, "lowest_mixture_of_other_formulas": [{"formula": "Ra5Ru2O10", "space_group": "P6_3/mmc", "share_of_atoms": 0.51, "formation_energy_eV_per_atom": -2.238, "structure_is_by_analogy": true}, {"formula": "Yb2O3", "space_group": "Ia-3", "share_of_atoms": 0.25, "formation_energy_eV_per_atom": -3.469, "structure_is_from": "the Materials Project"}, {"formula": "Ra3Ru2O9", "space_group": "R-3c", "share_of_atoms": 0.14, "formation_energy_eV_per_atom": -1.977, "structure_is_by_analogy": true}, {"formula": "RaRuO3", "space_group": "P6_3/mmc", "share_of_atoms": 0.1, "formation_energy_eV_per_atom": -1.977, "structure_is_by_analogy": true}], "energy_above_that_mixture_meV_per_atom": -96}, "structure": {"cell": {"a": 8.385}, "sites": [["Ra", "8c", 0.25, 0.25, 0.25], ["Yb", "4a", 0, 0, 0], ["Ru", "4b", 0.5, 0.5, 0.5], ["O", "24e", 0.2647, 0, 0]], "relaxed_in": "r²SCAN", "before_relaxation": {"source": "a guess, made by putting other elements into another crystal's structure, with its cell estimated from like compounds, by learned potentials and a fit to DFT's volumes", "space_group": "Fm-3m", "cell": {"a": 8.473}, "sites": [["Ra", "8c", 0.25, 0.25, 0.25], ["Yb", "4a", 0, 0, 0], ["Ru", "4b", 0.5, 0.5, 0.5], ["O", "24e", 0.264, 0, 0]]}}, "notes_on_the_results": {"notes": ["Two compounds that might be among its lowest competing phases, Ra₃YbRu₂O₉ (structure by analogy, space group P6_3/mmc, with 30 atoms in its primitive cell) and Ra₄YbRu₃O₁₂ (structure by analogy, space group R-3m, with 20 atoms in its primitive cell), went uncalculated, so the energy above the hull may be too low.", "Through its 12 O, Ra shares faces with 6 Ra, 4 Yb and 4 Ru, and corners with 12 Ra. Through its 6 O, Yb shares faces with 8 Ra, and corners with 6 Ru. Through its 6 O, Ru shares faces with 8 Ra, and corners with 6 Yb.", "The relaxed crystal is itself among the listed phases, one built by analogy with a form of Ba₂YbRuO₆.", "The magnetic order is undecided, since the states that were compared may fill their orbitals differently.", "Its bands and formation energy have no values with spin–orbit coupling, since the further runs for that didn't find the crystal's gap again, even without the coupling. In r²SCAN their gaps are 0.48 eV with it and 0.30 eV without it, on their own k-mesh."]}, "run_times": {"relaxation_and_ground_state": ["The learned potential PET-MAD, first guess at the structure, which DFT may not use (10 atoms): 9 s on 4 vCPUs (Intel Xeon).", "r²SCAN single point, 15 runs: from 18 s (10 atoms, 6×6×6 k-mesh, light settings) to 4.0 min (20 atoms, 108 k-points, spin-polarised, light settings) on 4 vCPUs (Intel Xeon), summing to 22 min.", "r²SCAN single point, 10 runs (20 atoms, spin-polarised): from 32 s (108 k-points, light settings) to 9.0 min (64 k-points, light settings) on 16 vCPUs, summing to 35 min.", "r²SCAN relaxation, 6 runs (spin-polarised): from 66 s (10 atoms, 6×6×6 k-mesh, 6 steps) to 5.0 min (20 atoms, 75 k-points, 12 steps) on 16 vCPUs (Intel Xeon), summing to 15 min.", "r²SCAN single point, with its SCF unconverged (20 atoms, 64 k-points, spin-polarised, light settings): 7.9 min on 4 vCPUs (Intel Xeon).", "r²SCAN single point with band energies, 4 runs (20 atoms, spin-polarised): from 2.6 min (140 k-points, bands at 45 k-points) to 4.4 min (140 k-points, bands at 151 k-points) on 16 vCPUs (Intel Xeon), summing to 12 min.", "r²SCAN+SOC single point with band energies, 2 runs (20 atoms, 36 k-points): 23 min (bands at 12 k-points) and 68 min (with a search for the band edges over many further k-points) on 16 vCPUs (Intel Xeon).", "Together these used 43 vCPU-hours."]}}